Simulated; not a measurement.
{"formula": "Ag2CrF6", "space_group": "P4_2/mnm", "property": "band gap", "method": {"name": "HSE06, without phonons or spin–orbit coupling", "program": "dft", "known_error": "In our tests HSE06 and r²SCAN disagreed on which magnets are half-metals, as on Co₂MnSi and Co₂FeSi, and we have no test of one spin's gap against measurement."}, "notes": ["HSE06 exaggerates a metal's splitting of the spins, and can make a half-metal of one that really has no such gap, or no moments.", "The calculation keeps the crystal's symmetry, so it could miss a gap that needs orbitals or charges to order, or atoms to pair.", "The remaining notes are on the crystal's structure and ground state.", "r²SCAN+U can choose the wrong magnetic order, or give one to a crystal that really has none."], "caution": "The crystal's structure or ground state is in some doubt; see the notes after the results.", "structure": {"cell": {"a": 4.976, "c": 10.218}, "sites": [["Ag", "4e", 0, 0, 0.3383], ["Cr", "2a", 0, 0, 0], ["F", "4f", 0.2669, 0.2669, 0], ["F", "8j", 0.3185, 0.3185, 0.3612]], "relaxed_in": "r²SCAN+U (U = 1 eV on Cr)", "starting_structure": "a calculated one from the Open Quantum Materials Database"}, "values": {"band_gap_eV": 0.0, "gap_of_one_spin_eV": 5.46, "sizes_of_the_largest_moments_within_atomic_spheres_μB": {"Cr": 2.34, "Ag": 0.32}}, "ground_state": {"method": "r²SCAN+U", "program": "dft", "energy_above_hull_meV_per_atom": 17, "band_gap_eV": 0.0, "magnetic_order": "ferrimagnetic"}, "notes_on_the_results": {"notes": ["It is a half-metal in HSE06: the minority spin has a gap of 5.46 eV, with the Fermi level about 1.4 eV above the gap's lower edge.", "In r²SCAN+U it is a half-metal too.", "The remaining notes are on the crystal's structure and ground state.", "The crystal comes out as a metal with its U, which suits insulators: a U favours moments, and an order of charges or orbitals that would open a gap can be missed."]}, "run_times": {"this_property": ["HSE06 single point with band energies, 2 runs (18 atoms, 64 k-points, bands at 2 k-points, spin-polarised): 1.7 to 1.8 min each on 16 vCPUs (Intel Xeon).", "PBEsol+U single point, 2 runs (18 atoms, 8 k-points, spin-polarised): 6 to 9 s each on 4 vCPUs (AMD EPYC).", "PBEsol+U search for the lowest filling of the orbitals (18 atoms, 8 k-points, spin-polarised, light settings): 35 s on 4 vCPUs (AMD EPYC).", "Together these used 59 vCPU-minutes."]}}